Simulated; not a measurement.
{"formula": "Sr2Pd3GaAl4", "space_group": "P-4m2", "property": "plasma frequency and Fermi velocity", "method": {"name": "r²SCAN", "program": "The DFT code and BoltzTraP2 26.3.1", "known_error": "In our tests on 28 metals, its plasma frequencies missed the measured ones by 13% in the median and were mostly too high, most of all in the magnets Fe and FeSn, at 1.7 and 2.6 times the measured."}, "notes": ["BoltzTraP2 interpolated the bands from 654 irreducible k-points. The sums over the Fermi surface are at 300 K, without spin–orbit coupling. The plasma frequency is Drude's, unscreened. All electrons are taken to have one mean free path λ, which isn't calculated. Correlations that make electrons heavier are left out."], "structure": {"cell": {"a": 4.397, "c": 10.492}, "sites": [["Sr", "2g", 0, 0.5, 0.2456], ["Pd", "1a", 0, 0, 0], ["Pd", "2g", 0, 0.5, 0.624], ["Ga", "1b", 0.5, 0.5, 0], ["Al", "1c", 0.5, 0.5, 0.5], ["Al", "1d", 0, 0, 0.5], ["Al", "2g", 0, 0.5, 0.8693]], "relaxed_in": "r²SCAN", "starting_structure": "a calculated one from the Alexandria database"}, "values": {"plasma_frequency_eV": 4.65, "rms_fermi_velocity_1e5_m_per_s": 5.43, "resistivity_times_mean_free_path_1e-16_ohm_m2": 13.4, "lowest_plasma_frequency_eV": 3.23, "highest_plasma_frequency_eV": 5.22, "resistivity_times_mean_free_path_along_best_axis_1e-16_ohm_m2": 10.6, "resistivity_times_mean_free_path_along_worst_axis_1e-16_ohm_m2": 27.3}, "ground_state": {"method": "r²SCAN", "program": "dft", "energy_above_hull_meV_per_atom": 68, "magnetic_order": "none"}, "notes_on_the_results": {"notes": ["The plasma frequency is 5.22 eV in the ab plane and 3.23 along c, with a root mean square of 4.65. On their own k-mesh, these sums have 0.57 states per eV and atom at the Fermi level.", "The resistivity times λ is 10.6 × 10⁻¹⁶ Ω m² in the ab plane and 27.3 along c, with a harmonic mean of 13.4."]}, "run_times": {"this_property": ["r²SCAN single point with band energies (10 atoms, 256 k-points, bands at 50 k-points): 29 s on 4 vCPUs (AMD EPYC).", "r²SCAN single point with band energies, 6 runs (10 atoms, 256 k-points): from 16 s (bands at 105 k-points) to 22 s (bands at 654 k-points) on 16 vCPUs (AMD EPYC), summing to 1.9 min.", "BoltzTraP2, band interpolation and Boltzmann transport, 4 runs (10 atoms, 8 bands): from 6 s (50 irreducible k-points) to 9 s (654 irreducible k-points) on 4 vCPUs (AMD EPYC), summing to 27 s.", "Together these used 34 vCPU-minutes."]}}